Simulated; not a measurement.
{"formula": "Au2SnBi", "space_group": "Pmmn", "property": "relaxed structure and formation energy", "method": {"name": "r²SCAN+rVV10", "program": "our DFT code"}, "notes": ["A learned potential took the relaxation's first steps, and DFT finished it. No distortion of lower symmetry was looked for, except any that an order of spins or orbitals brings, so the crystal may be unstable against one.", "The values with spin–orbit coupling rest on a further run, with no atom moved. All the others leave it out. In our tests on six compounds, our DFT code and VASP differed by 0.01 eV per atom on average in the coupling's effect on the formation energy.", "The hull is built from a list of measured and predicted phases of these elements, in the same method. Most of those were relaxed by a learned potential and then loosely by DFT, which in a few left the potential's cell as it was.", "In our tests the cohesive energies of 22 transition metals missed by 0.4 eV per atom on average, and a compound carries its elements' errors in proportion.", "Without spin–orbit coupling, which lowers free atoms of Tl, Pb, Bi and Po, the cohesive energy is too high.", "The states at the Fermi level are averaged over about 0.1 eV.", "The formation energy is relative to fcc Au, grey Sn and rhombohedral Bi.", "Our list of phases has no other structure of this formula, so none was compared."], "values": {"formation_energy_eV_per_atom": -0.074, "energy_above_hull_meV_per_atom": 0, "cohesive_energy_eV_per_atom": 3.48, "band_gap_eV": 0.0, "states_at_fermi_level_per_eV_per_atom": 0.37, "unenhanced_sommerfeld_coefficient_mJ_per_K2_per_mol_of_atoms": 0.86, "density_g_per_cm3": 12.53, "volume_Å3_per_atom": 23.9, "magnetic_order": "none", "formation_energy_with_spin_orbit_eV_per_atom": -0.059, "band_gap_with_spin_orbit_eV": 0.0, "states_at_fermi_level_with_spin_orbit_per_eV_per_atom": 0.39, "dimensions_of_bonding": 3, "is_polar": false, "nearest_neighbours_Å": {"Au–Au": 2.78, "Au–Sn": 2.83, "Au–Bi": 3.0}, "neighbours": {"Au": "2 Au at 2.78 Å, 3 Sn (1 at 2.83 and 2 at 2.84 Å) and 3 Bi (2 at 3.00 and 1 at 3.06 Å)", "Sn": "6 Au (2 at 2.83 and 4 at 2.84 Å)", "Bi": "6 Au (4 at 3.00 and 2 at 3.06 Å)"}, "shortest_distances_of_other_pairs_Å": {"Bi–Bi": 3.75, "Sn–Sn": 3.78, "Sn–Bi": 3.84}, "lowest_mixture_of_other_formulas": [{"formula": "Au3SnBi2", "space_group": "Cmcm", "share_of_atoms": 0.75, "formation_energy_eV_per_atom": -0.05, "structure_is_from": "Alexandria"}, {"formula": "AuSn", "space_group": "P6_3/mmc", "share_of_atoms": 0.25, "formation_energy_eV_per_atom": -0.135, "structure_is_from": "the Materials Project"}], "energy_above_that_mixture_meV_per_atom": -3}, "structure": {"origin_choice": 2, "cell": {"a": 4.388, "b": 5.561, "c": 7.837}, "sites": [["Au", "4e", 0.25, 0.5002, 0.2307], ["Sn", "2a", 0.25, 0.25, 0.9159], ["Bi", "2b", 0.25, 0.75, 0.5782]], "relaxed_in": "r²SCAN+rVV10", "before_relaxation": {"source": "a calculated one from the Alexandria database", "space_group": "Pmmn", "origin_choice": 2, "cell": {"a": 4.508, "b": 5.66, "c": 7.89}, "sites": [["Au", "4e", 0.25, 0.5002, 0.2333], ["Sn", "2a", 0.25, 0.25, 0.913], ["Bi", "2b", 0.25, 0.75, 0.5817]]}}, "notes_on_the_results": {"notes": ["The relaxed crystal is itself among the listed phases, one from Alexandria.", "No lower state came from starting with parallel or opposed spins."], "on_the_method": {"known_error": "On compounds with a large volume per atom in our tests, it missed measured formation enthalpies by 0.06 eV per atom and volumes by 1.7% on average. Its competing phases and elements may have used any of our builds. Put on one zero, their energies agreed within 0.13 meV per atom in nine of ten, but about one magnetic run in fifty ended in another state."}}, "run_times": {"relaxation_and_ground_state": ["The learned potential PET-MAD, first guess at the structure, which DFT may not use (8 atoms): 14 s on 4 vCPUs (AMD EPYC).", "Our DFT code, r²SCAN+rVV10 single point, 8 runs (8 atoms): from 9 s (192 k-points, light settings) to 21 s (180 k-points, spin-polarised, light settings) on 4 vCPUs (AMD EPYC), summing to 1.8 min.", "Our DFT code, r²SCAN+rVV10 single point, 5 runs: from 9 s (8 atoms, 480 k-points) to 18 s (16 atoms, 100 k-points, spin-polarised, light settings) on 16 vCPUs (AMD EPYC), summing to 68 s.", "Our DFT code, r²SCAN+rVV10 relaxation, 2 runs (8 atoms, 5 steps): 9 s (200 k-points) and 19 s (480 k-points) on 16 vCPUs (AMD EPYC).", "Our DFT code, r²SCAN+rVV10 single point with band energies (8 atoms, 240 k-points, bands at 212 k-points): 12 s on 16 vCPUs (AMD EPYC).", "Our DFT code, r²SCAN+rVV10 single point with density of states (8 atoms, 108 k-points, 864-point k-mesh for the density of states): 11 s on 16 vCPUs (AMD EPYC).", "Our DFT code, r²SCAN+rVV10+SOC single point with density of states (8 atoms, 108 k-points, 864-point k-mesh for the density of states): 31 s on 16 vCPUs (AMD EPYC).", "Together these used 48 vCPU-minutes."]}}